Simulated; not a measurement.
{"formula": "ZnTaO3F", "space_group": "P-1", "property": "phonon spectrum", "method": {"name": "harmonic phonons by finite displacements in r²SCAN", "program": "The DFT code for the forces and phonopy 4.13 for the interpolation, with our own scripts for the force constants and sums", "known_error": "In our tests of r²SCAN on insulators without moments, the highest optical frequency at Γ, without any longitudinal shift, was typically 1.3% from the measured one (91 crystals) and the entropy at 298 K 1.2% (62), with nine in ten within about 6 and 4%, but one soft polar mode was 30% too low."}, "notes": ["The force constants are from frozen waves at 8 distinct wavevectors, on a superlattice that is at least 7 Å across.", "The LO–TO splitting is from Born charges and ε∞ found by perturbation theory with r²SCAN.", "The optical frequencies at Γ are without the shift of the longitudinal modes.", "The sums over the modes are given whether or not the crystal survives to each temperature, and leave out anharmonicity and thermal expansion.", "An instability between the calculated wavevectors could be missed, as could a weak one to a uniform strain.", "The Debye temperature is that of a Debye spectrum with the same mean frequency, and can lie far from the usual one, which rests on the sound waves.", "The dispersion's lines are in the reciprocal axes of the conventional cell, and run from Γ up to the wave that doubles the primitive cell. A point with * is interpolated, which is least sure for the lowest branches, and can make a real mode imaginary. At ζ = 0 the longitudinal modes have their shift for that direction. On a superlattice under 10 Å across, a low mode with * can be off by half or more, as one was in our test of HfVGe. Here the interpolation may well make the lowest modes too soft.", "Wavevectors q are in the reciprocal axes of the conventional cell.", "The values leave out spin–orbit coupling.", "The remaining notes are on the crystal's structure and ground state.", "In a wide-gap oxide of Ti, V, Nb, Ta, Mo or W, the gap in r²SCAN is typically 0 to 15% below the measured edge of absorption, by our tests."], "caution": "Some of these results are doubtful; see the notes after them.", "values": {"has_imaginary_modes": false, "highest_frequency_cm-1": 1015, "optical_frequencies_at_gamma_cm-1": [68, 95, 103, 114, 115, 129, 131, 169, 179, 194, 220, 228, 229, 251, 293, 305, 311, 313, 332, 365, 391, 403, 405, 433, 436, 478, 494, 570, 676, 691, 762, 934, 949], "highest_longitudinal_frequency_at_gamma_cm-1": 1015, "frequencies_at_zone_boundary_cm-1": {"q = (1/2, 1/2, 1/2)": [19, 65, 102, 105, 121, 123, 133, 150, 165, 167, 172, 183, 211, 228, 248, 260, 262, 270, 293, 313, 337, 353, 380, 387, 391, 406, 419, 422, 467, 484, 641, 718, 809, 818, 949, 952], "q = (0, 1/2, 0)": [28, 50, 57, 75, 93, 106, 110, 126, 131, 145, 169, 182, 208, 211, 224, 240, 263, 280, 293, 315, 319, 332, 365, 388, 402, 419, 438, 465, 512, 549, 572, 691, 706, 768, 947, 961], "q = (0, 0, 1/2)": [38, 42, 69, 75, 95, 100, 108, 136, 139, 144, 161, 191, 213, 215, 226, 234, 278, 288, 303, 305, 314, 316, 339, 375, 427, 428, 430, 438, 486, 494, 570, 691, 713, 796, 934, 1013], "q = (1/2, 1/2, 0)": [40, 79, 80, 95, 105, 108, 122, 123, 173, 180, 180, 193, 201, 210, 248, 255, 268, 270, 305, 312, 362, 369, 383, 386, 392, 401, 428, 430, 452, 480, 638, 723, 809, 810, 945, 946], "q = (0, 1/2, 1/2)": [40, 57, 58, 87, 103, 113, 117, 126, 133, 164, 172, 188, 205, 213, 233, 253, 272, 281, 300, 305, 312, 334, 339, 366, 411, 426, 447, 457, 468, 502, 570, 690, 699, 821, 950, 969], "q = (1/2, 0, 0)": [71, 84, 86, 95, 100, 101, 137, 137, 162, 175, 175, 187, 197, 203, 253, 258, 260, 272, 322, 354, 359, 361, 381, 391, 394, 396, 412, 420, 445, 471, 635, 725, 807, 814, 945, 945], "q = (1/2, 0, 1/2)": [72, 85, 90, 101, 102, 131, 137, 141, 152, 161, 173, 193, 211, 222, 246, 259, 264, 289, 310, 313, 325, 346, 386, 388, 396, 403, 412, 423, 457, 478, 637, 720, 805, 818, 951, 954]}, "dispersion_cm-1": {"(ζ, 0, 0)": {"ζ = 0": [0, 0, 0, 68, 96, 103, 114, 115, 131, 131, 170, 179, 204, 220, 228, 239, 293, 298, 311, 313, 330, 332, 365, 391, 404, 405, 433, 437, 478, 495, 675, 691, 762, 790, 935, 949], "ζ = 1/4*": [40, 47, 80, 83, 104, 110, 117, 134, 162, 164, 176, 182, 205, 214, 230, 250, 262, 282, 310, 330, 346, 362, 367, 388, 396, 408, 426, 432, 451, 483, 643, 739, 761, 811, 935, 951], "ζ = 1/2": [71, 84, 86, 95, 100, 101, 137, 137, 162, 175, 175, 187, 197, 203, 253, 258, 260, 272, 322, 354, 359, 361, 381, 391, 394, 396, 412, 420, 445, 471, 635, 725, 807, 814, 945, 945]}, "(0, ζ, 0)": {"ζ = 0": [0, 0, 0, 68, 97, 103, 114, 115, 131, 167, 170, 179, 199, 220, 228, 229, 252, 293, 306, 311, 325, 332, 365, 391, 405, 422, 433, 478, 490, 550, 571, 691, 709, 762, 949, 959], "ζ = 1/4*": [19, 25, 41, 81, 88, 106, 114, 119, 129, 158, 170, 181, 202, 216, 226, 235, 255, 292, 293, 317, 321, 331, 365, 389, 404, 420, 436, 469, 504, 549, 572, 691, 707, 765, 948, 960], "ζ = 1/2": [28, 50, 57, 75, 93, 106, 110, 126, 131, 145, 169, 182, 208, 211, 224, 240, 263, 280, 293, 315, 319, 332, 365, 388, 402, 419, 438, 465, 512, 549, 572, 691, 706, 768, 947, 961]}, "(0, 0, ζ)": {"ζ = 0": [0, 0, 0, 68, 95, 103, 114, 115, 129, 131, 178, 179, 196, 220, 228, 235, 252, 293, 311, 312, 318, 332, 366, 391, 405, 432, 433, 440, 478, 510, 570, 691, 720, 762, 949, 1014], "ζ = 1/4*": [24, 30, 66, 71, 93, 102, 113, 118, 129, 144, 171, 185, 193, 218, 223, 243, 262, 290, 308, 313, 316, 328, 350, 378, 414, 431, 432, 445, 481, 501, 570, 691, 714, 781, 941, 1015], "ζ = 1/2": [38, 42, 69, 75, 95, 100, 108, 136, 139, 144, 161, 191, 213, 215, 226, 234, 278, 288, 303, 305, 314, 316, 339, 375, 427, 428, 430, 438, 486, 494, 570, 691, 713, 796, 934, 1013]}}, "density_of_states": {"bin_width_cm-1": 100, "percent_of_modes": [11, 23, 17, 16, 15, 1, 3, 5, 2, 5, 0]}, "mean_frequency_cm-1": 343, "mean_frequency_by_element_cm-1": {"Zn": 176, "Ta": 190, "O": 469, "F": 288}, "debye_temperature_of_the_mean_frequency_K": 659, "widest_gap_cm-1": 112, "branch_groups": [{"branches": 30, "range_cm-1": [0, 550], "kinetic_energy_percent": {"O": 41, "Zn": 20, "F": 20, "Ta": 19}}, {"branches": 4, "range_cm-1": [570, 821], "kinetic_energy_percent": {"O": 94}}, {"branches": 2, "range_cm-1": [933, 1015], "kinetic_energy_percent": {"O": 95}}], "zero_point_energy_meV_per_atom": 63.9, "vibrational_free_energy_meV_per_atom": {"50 K": 63, "100 K": 61, "200 K": 50, "298 K": 31, "600 K": -65, "1000 K": -247}, "vibrational_entropy_J_per_K_mol_atoms": {"50 K": 2.1, "100 K": 6.5, "200 K": 15.3, "298 K": 22.4, "600 K": 37.4, "1000 K": 49.6}, "isochoric_heat_capacity_J_per_K_mol_atoms": {"50 K": 3.9, "100 K": 9.2, "200 K": 16.0, "298 K": 19.4, "600 K": 23.1, "1000 K": 24.2}, "isochoric_specific_heat_at_298_K_J_per_g_K": 0.372, "mean_on_site_force_constant_N_per_m": {"Zn": 178, "Ta": 649, "O": 268, "F": 112}, "rms_displacement_along_one_axis_at_298_K_Å": null, "rms_displacement_along_one_axis_at_0_K_Å": null, "rms_displacement_by_axis_at_298_K_Å": null}, "structure": {"cell": {"a": 3.788, "b": 6.655, "c": 6.503, "alpha": 69.05, "beta": 88.51, "gamma": 87.3}, "sites": [["Zn", "2i", 0.1253, 0.3488, 0.2076], ["Ta", "2i", 0.2494, 0.1603, 0.7856], ["O", "2i", 0.212, 0.384, 0.9021], ["O", "2i", 0.2431, 0.3097, 0.4955], ["O", "2i", 0.2504, 0.9191, 0.1417], ["F", "2i", 0.2679, 0.8665, 0.739]], "relaxed_in": "r²SCAN", "starting_structure": "a calculated one from the Open Quantum Materials Database"}, "ground_state": {"method": "r²SCAN", "program": "dft", "energy_above_hull_meV_per_atom": 33, "magnetic_order": "none"}, "notes_on_the_results": {"notes": ["No mode is imaginary at the wavevectors that were calculated. Between them the interpolation dips to 17i cm⁻¹ in a few modes, which is probably its own error. Calculated directly at q = (−1/8, 1/8, 1/8), where it gave 12i, the lowest mode is 30 cm⁻¹.", "The zone's boundary is listed only where a wave doubles the cell. The softest mode there has 55% of its kinetic energy on Zn, 17% on O, 16% on Ta and 12% on F. Zn moves furthest.", "The displacements are unsettled and may be far off, and the sums at 50 to 200 K are less sure than the rest, since they rest on the longest waves, which the interpolation makes too soft."]}, "run_times": {"this_property": ["r²SCAN single point, 38 runs (12 atoms): from 12 s (72 k-points) to 20 s (96 k-points) on 4 vCPUs (AMD EPYC), summing to 11 min.", "r²SCAN single point, 144 runs: from 6 s (24 atoms, 48 k-points) to 53 s (96 atoms, 9 k-points) on 16 vCPUs (AMD EPYC), summing to 32 min.", "r²SCAN DFPT permittivity and Born charges with their ground state (12 atoms, 54 k-points, further k-points of its own for the field's response): 11 s on 16 vCPUs (AMD EPYC).", "phonopy, phonon spectrum and thermal properties from given force constants (12 atoms): 6 s on 4 vCPUs (AMD EPYC).", "phonopy, phonon density of states from given force constants (12 atoms): 3 s on 4 vCPUs (AMD EPYC).", "phonopy, phonon dispersion from given force constants (12 atoms): 2 s on 4 vCPUs (AMD EPYC).", "Together these used 9.3 vCPU-hours."]}}